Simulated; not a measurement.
{"material": "amorphous Ti₀.₆Zn₀.₄O₁.₆ on GaN", "family": "amorphous insulators on GaN and silicon carbide", "design": {"channel": "GaN", "host": "Ti", "guest": "Zn", "share": 0.4, "nitrogen": 0}, "what": "one periodic stack of amorphous Ti₀.₆Zn₀.₄O₁.₆ and GaN(0001), with two interfaces", "formula": "Ga120Ti27Zn18H18N120O81", "method": "Quenched from the melt with the learned potential PET-MAD, and partly relaxed in r²SCAN with the channel's inner planes held. The barriers use this stack's line-up, HSE06 edges for the channel, and dielectric-dependent PBE0 edges for the vibrating glass. The channel is two mirrored halves, whose backs are capped with hydrogen and face each other across a gap.", "check_against_measurements": {"summary": "Barriers for holes were compared with 18 photoemission values from three groups, mostly of simple oxides on GaN. A change of insulator within one group's values was 0.63 eV off, against 1.03 eV for predicting no change, but among the metal oxides alone it was hardly better than predicting no change. Barriers for electrons failed the same check (1.6 eV off, no better than no change), and oxynitrides, the interface's own dipole and the other properties are unchecked.", "properties": {"barrier for holes": {"bar": "missed, with an error in a change of 0.63 eV, where 0.5 was allowed and predicting no change gives 1.03", "least_change_taken_as_resolved": "0.65 eV"}}, "failed": {"barrier for electrons": "an error in a change of 1.63 eV, against a bar of 0.50 and 1.60 for predicting no change"}}, "caveats": ["The hybrid's gaps of these glasses can miss those of real films by about 2 eV either way. Silica's is 9.9 eV against a measured 8.9 (Afanas'ev and Stesmans, 2000), and MgO's barriers on GaN are 2.3 eV for holes and 0.1 for electrons, against a measured 1.2 and 2.8 (Supardan and colleagues, 2019)."], "caution": "Some of these results are doubtful; see the notes after them.", "against_photoemission": "This very pair wasn't compared. In the check's TiO₂ on GaN, the insulator's conduction edge over the channel's valence edge is 0.53 eV above one group's measured value, and the barrier for holes is 0.34 eV above one group's measured value. This design may miss by another amount.", "quench_ps": 14.4, "barriers_ev": {"electrons": 0.774, "holes": 1.005}, "r2scan_gap_at_one_k_point_ev": 2.238, "largest_force_left_ev_angstrom": 0.083, "structure_from_learned_potential": {"lattice_angstrom": [[9.567, 5.524, 0.0], [-9.567, 5.524, 0.0], [0.0, 0.0, 46.089]], "sites_fractional": [["Ga", 0.0013, 0.5012, 0.6058], ["Ga", 0.1641, 0.8343, 0.6082], ["Ga", 0.0006, 0.0004, 0.6107], ["Ga", 0.1687, 0.3378, 0.6068], ["Ga", 0.337, 0.6693, 0.6095], ["Ga", 0.3336, 0.1681, 0.6097], ["Ga", 0.5013, 0.5028, 0.608], ["Ga", 0.6653, 0.8348, 0.6079], ["Ga", 0.4966, 0.0006, 0.6084], ["Ga", 0.6653, 0.3377, 0.6085], ["Ga", 0.8324, 0.6702, 0.6068], ["Ga", 0.8356, 0.1696, 0.6076], ["N", 0.1703, 0.6697, 0.5952], ["N", 0.3298, 0.0017, 0.5946], ["N", 0.1659, 0.1675, 0.5958], ["N", 0.3353, 0.5033, 0.5942], ["N", 0.5002, 0.8355, 0.5944], ["N", 0.4975, 0.3339, 0.5945], ["N", 0.6656, 0.6689, 0.5938], ["N", 0.8345, 0.0008, 0.5953], ["N", 0.667, 0.1698, 0.5957], ["N", 0.8338, 0.5031, 0.5941], ["N", 0.9987, 0.8365, 0.5941], ["N", 0.0014, 0.3346, 0.593], ["Ga", 0.1681, 0.6676, 0.5525], ["Ga", 0.3328, 0.0005, 0.5525], ["Ga", 0.1665, 0.166, 0.553], ["Ga", 0.3339, 0.5008, 0.5522], ["Ga", 0.4999, 0.8334, 0.5524], ["Ga", 0.4992, 0.3331, 0.5525], ["Ga", 0.6663, 0.6669, 0.552], ["Ga", 0.8341, 0.9998, 0.5528], ["Ga", 0.6666, 0.1671, 0.5528], ["Ga", 0.8329, 0.5002, 0.552], ["Ga", 1.0, 0.8343, 0.5523], ["Ga", 0.0002, 0.3331, 0.5515], ["N", 0.0, 0.5, 0.5385], ["N", 0.1667, 0.8333, 0.5385], ["N", 0.0, 0.0, 0.5385], ["N", 0.1667, 0.3333, 0.5385], ["N", 0.3333, 0.6667, 0.5385], ["N", 0.3333, 0.1667, 0.5385], ["N", 0.5, 0.5, 0.5385], ["N", 0.6667, 0.8333, 0.5385], ["N", 0.5, 0.0, 0.5385], ["N", 0.6667, 0.3333, 0.5385], ["N", 0.8333, 0.6667, 0.5385], ["N", 0.8333, 0.1667, 0.5385], ["Ga", 0.0, 0.5, 0.4961], ["Ga", 0.1667, 0.8333, 0.4961], ["Ga", 0.0, 0.0, 0.4961], ["Ga", 0.1667, 0.3333, 0.4961], ["Ga", 0.3333, 0.6667, 0.4961], ["Ga", 0.3333, 0.1667, 0.4961], ["Ga", 0.5, 0.5, 0.4961], ["Ga", 0.6667, 0.8333, 0.4961], ["Ga", 0.5, 0.0, 0.4961], ["Ga", 0.6667, 0.3333, 0.4961], ["Ga", 0.8333, 0.6667, 0.4961], ["Ga", 0.8333, 0.1667, 0.4961], ["N", 0.1667, 0.6667, 0.4822], ["N", 0.3333, 1.0, 0.4822], ["N", 0.1667, 0.1667, 0.4822], ["N", 0.3333, 0.5, 0.4822], ["N", 0.5, 0.8333, 0.4822], ["N", 0.5, 0.3333, 0.4822], ["N", 0.6667, 0.6667, 0.4822], ["N", 0.8333, 1.0, 0.4822], ["N", 0.6667, 0.1667, 0.4822], ["N", 0.8333, 0.5, 0.4822], ["N", 0.0, 0.8333, 0.4822], ["N", 1.0, 0.3333, 0.4822], ["Ga", 0.1667, 0.6667, 0.4397], ["Ga", 0.3333, 1.0, 0.4397], ["Ga", 0.1667, 0.1667, 0.4397], ["Ga", 0.3333, 0.5, 0.4397], ["Ga", 0.5, 0.8333, 0.4397], ["Ga", 0.5, 0.3333, 0.4397], ["Ga", 0.6667, 0.6667, 0.4397], ["Ga", 0.8333, 1.0, 0.4397], ["Ga", 0.6667, 0.1667, 0.4397], ["Ga", 0.8333, 0.5, 0.4397], ["Ga", 0.0, 0.8333, 0.4397], ["Ga", 1.0, 0.3333, 0.4397], ["N", 0.0, 0.5, 0.4258], ["N", 0.1667, 0.8333, 0.4258], ["N", 0.0, 0.0, 0.4258], ["N", 0.1667, 0.3333, 0.4258], ["N", 0.3333, 0.6667, 0.4258], ["N", 0.3333, 0.1667, 0.4258], ["N", 0.5, 0.5, 0.4258], ["N", 0.6667, 0.8333, 0.4258], ["N", 0.5, 0.0, 0.4258], ["N", 0.6667, 0.3333, 0.4258], ["N", 0.8333, 0.6667, 0.4258], ["N", 0.8333, 0.1667, 0.4258], ["Ga", 0.0, 0.5, 0.3834], ["Ga", 0.1667, 0.8333, 0.3834], ["Ga", 0.0, 0.0, 0.3834], ["Ga", 0.1667, 0.3333, 0.3834], ["Ga", 0.3333, 0.6667, 0.3834], ["Ga", 0.3333, 0.1667, 0.3834], ["Ga", 0.5, 0.5, 0.3834], ["Ga", 0.6667, 0.8333, 0.3834], ["Ga", 0.5, 0.0, 0.3834], ["Ga", 0.6667, 0.3333, 0.3834], ["Ga", 0.8333, 0.6667, 0.3834], ["Ga", 0.8333, 0.1667, 0.3834], ["N", 0.1667, 0.6667, 0.3695], ["N", 0.3333, 1.0, 0.3695], ["N", 0.1667, 0.1667, 0.3695], ["N", 0.3333, 0.5, 0.3695], ["N", 0.5, 0.8333, 0.3695], ["N", 0.5, 0.3333, 0.3695], ["N", 0.6667, 0.6667, 0.3695], ["N", 0.8333, 1.0, 0.3695], ["N", 0.6667, 0.1667, 0.3695], ["N", 0.8333, 0.5, 0.3695], ["N", 0.0, 0.8333, 0.3695], ["N", 1.0, 0.3333, 0.3695], ["H", 0.3333, 1.0, 0.3473], ["H", 0.1667, 0.1667, 0.3473], ["H", 0.3333, 0.5, 0.3473], ["H", 0.5, 0.8333, 0.3473], ["H", 0.6667, 0.6667, 0.3473], ["H", 0.6667, 0.1667, 0.3473], ["H", 0.8333, 0.5, 0.3473], ["H", 0.0, 0.8333, 0.3473], ["H", 1.0, 0.3333, 0.3473], ["Ga", 0.0003, 0.5006, 0.0], ["Ga", 0.1657, 0.8335, 0.0012], ["Ga", 0.9979, 0.0006, 0.0006], ["Ga", 0.163, 0.332, 0.0003], ["Ga", 0.337, 0.6726, 0.0013], ["Ga", 0.3294, 0.1682, 0.0003], ["Ga", 0.4948, 0.4991, 0.999], ["Ga", 0.6644, 0.8361, 0.0009], ["Ga", 0.4946, 0.0028, 0.0014], ["Ga", 0.6643, 0.3316, 0.999], ["Ga", 0.8268, 0.6651, 0.9993], ["Ga", 0.8244, 0.1646, 0.9994], ["N", 0.1666, 0.6662, 0.0143], ["N", 0.328, 0.0019, 0.0148], ["N", 0.1636, 0.1674, 0.0146], ["N", 0.329, 0.4993, 0.0138], ["N", 0.5005, 0.84, 0.0151], ["N", 0.498, 0.3332, 0.0132], ["N", 0.6618, 0.6666, 0.0134], ["N", 0.8323, 0.0027, 0.014], ["N", 0.6628, 0.1674, 0.0145], ["N", 0.8315, 0.4997, 0.0136], ["N", 0.9953, 0.832, 0.0134], ["N", 0.9952, 0.3306, 0.0128], ["Ga", 0.1667, 0.6663, 0.0565], ["Ga", 0.3327, 0.0004, 0.0567], ["Ga", 0.1665, 0.1668, 0.0566], ["Ga", 0.3331, 0.4997, 0.0562], ["Ga", 0.5003, 0.8345, 0.0569], ["Ga", 0.5002, 0.3334, 0.0558], ["Ga", 0.6662, 0.6664, 0.056], ["Ga", 0.8334, 0.0008, 0.0563], ["Ga", 0.6666, 0.1672, 0.0565], ["Ga", 0.8329, 0.4998, 0.0558], ["Ga", 0.9991, 0.8329, 0.0561], ["Ga", 0.9993, 0.3328, 0.0559], ["N", 0.0, 0.5, 0.0702], ["N", 0.1667, 0.8333, 0.0702], ["N", 0.0, 0.0, 0.0702], ["N", 0.1667, 0.3333, 0.0702], ["N", 0.3333, 0.6667, 0.0702], ["N", 0.3333, 0.1667, 0.0702], ["N", 0.5, 0.5, 0.0702], ["N", 0.6667, 0.8333, 0.0702], ["N", 0.5, 0.0, 0.0702], ["N", 0.6667, 0.3333, 0.0702], ["N", 0.8333, 0.6667, 0.0702], ["N", 0.8333, 0.1667, 0.0702], ["Ga", 0.0, 0.5, 0.1127], ["Ga", 0.1667, 0.8333, 0.1127], ["Ga", 0.0, 0.0, 0.1127], ["Ga", 0.1667, 0.3333, 0.1127], ["Ga", 0.3333, 0.6667, 0.1127], ["Ga", 0.3333, 0.1667, 0.1127], ["Ga", 0.5, 0.5, 0.1127], ["Ga", 0.6667, 0.8333, 0.1127], ["Ga", 0.5, 0.0, 0.1127], ["Ga", 0.6667, 0.3333, 0.1127], ["Ga", 0.8333, 0.6667, 0.1127], ["Ga", 0.8333, 0.1667, 0.1127], ["N", 0.1667, 0.6667, 0.1266], ["N", 0.3333, 1.0, 0.1266], ["N", 0.1667, 0.1667, 0.1266], ["N", 0.3333, 0.5, 0.1266], ["N", 0.5, 0.8333, 0.1266], ["N", 0.5, 0.3333, 0.1266], ["N", 0.6667, 0.6667, 0.1266], ["N", 0.8333, 1.0, 0.1266], ["N", 0.6667, 0.1667, 0.1266], ["N", 0.8333, 0.5, 0.1266], ["N", 0.0, 0.8333, 0.1266], ["N", 1.0, 0.3333, 0.1266], ["Ga", 0.1667, 0.6667, 0.1691], ["Ga", 0.3333, 1.0, 0.1691], ["Ga", 0.1667, 0.1667, 0.1691], ["Ga", 0.3333, 0.5, 0.1691], ["Ga", 0.5, 0.8333, 0.1691], ["Ga", 0.5, 0.3333, 0.1691], ["Ga", 0.6667, 0.6667, 0.1691], ["Ga", 0.8333, 1.0, 0.1691], ["Ga", 0.6667, 0.1667, 0.1691], ["Ga", 0.8333, 0.5, 0.1691], ["Ga", 0.0, 0.8333, 0.1691], ["Ga", 1.0, 0.3333, 0.1691], ["N", 0.0, 0.5, 0.1829], ["N", 0.1667, 0.8333, 0.1829], ["N", 0.0, 0.0, 0.1829], ["N", 0.1667, 0.3333, 0.1829], ["N", 0.3333, 0.6667, 0.1829], ["N", 0.3333, 0.1667, 0.1829], ["N", 0.5, 0.5, 0.1829], ["N", 0.6667, 0.8333, 0.1829], ["N", 0.5, 0.0, 0.1829], ["N", 0.6667, 0.3333, 0.1829], ["N", 0.8333, 0.6667, 0.1829], ["N", 0.8333, 0.1667, 0.1829], ["Ga", 0.0, 0.5, 0.2254], ["Ga", 0.1667, 0.8333, 0.2254], ["Ga", 0.0, 0.0, 0.2254], ["Ga", 0.1667, 0.3333, 0.2254], ["Ga", 0.3333, 0.6667, 0.2254], ["Ga", 0.3333, 0.1667, 0.2254], ["Ga", 0.5, 0.5, 0.2254], ["Ga", 0.6667, 0.8333, 0.2254], ["Ga", 0.5, 0.0, 0.2254], ["Ga", 0.6667, 0.3333, 0.2254], ["Ga", 0.8333, 0.6667, 0.2254], ["Ga", 0.8333, 0.1667, 0.2254], ["N", 0.1667, 0.6667, 0.2393], ["N", 0.3333, 1.0, 0.2393], ["N", 0.1667, 0.1667, 0.2393], ["N", 0.3333, 0.5, 0.2393], ["N", 0.5, 0.8333, 0.2393], ["N", 0.5, 0.3333, 0.2393], ["N", 0.6667, 0.6667, 0.2393], ["N", 0.8333, 1.0, 0.2393], ["N", 0.6667, 0.1667, 0.2393], ["N", 0.8333, 0.5, 0.2393], ["N", 0.0, 0.8333, 0.2393], ["N", 1.0, 0.3333, 0.2393], ["H", 0.3333, 1.0, 0.2614], ["H", 0.1667, 0.1667, 0.2614], ["H", 0.3333, 0.5, 0.2614], ["H", 0.5, 0.8333, 0.2614], ["H", 0.6667, 0.6667, 0.2614], ["H", 0.6667, 0.1667, 0.2614], ["H", 0.8333, 0.5, 0.2614], ["H", 0.0, 0.8333, 0.2614], ["H", 1.0, 0.3333, 0.2614], ["Zn", 0.8409, 0.5081, 0.6645], ["O", 0.163, 0.6871, 0.7334], ["O", 0.4486, 0.4942, 0.7507], ["O", 0.1638, 0.4921, 0.6912], ["Zn", 0.4942, 0.8531, 0.6715], ["O", 0.2897, 0.5147, 0.833], ["O", 0.2663, 0.7183, 0.8612], ["O", 0.187, 0.3621, 0.7851], ["O", 0.4822, 0.598, 0.8678], ["O", 0.2909, 0.1525, 0.9601], ["Zn", 0.9983, 0.6723, 0.9507], ["Ti", 0.0122, 0.8296, 0.6741], ["O", 0.3674, 0.9621, 0.7579], ["O", 0.975, 0.1321, 0.9111], ["Ti", 0.6334, 0.3134, 0.8857], ["O", 0.362, 0.6336, 0.9118], ["Ti", 0.8679, 0.4657, 0.7878], ["O", 0.982, 0.4706, 0.6453], ["Ti", 0.3313, 0.5191, 0.6755], ["O", 0.6692, 0.3259, 0.9586], ["O", 0.0117, 0.9991, 0.6516], ["O", 0.5127, 0.5174, 0.6482], ["O", 0.0804, 0.0614, 0.8615], ["Ti", 0.0889, 0.234, 0.8822], ["O", 0.4401, 0.1285, 0.8122], ["Ti", 0.6055, 0.1211, 0.933], ["O", 0.0715, 0.5556, 0.8127], ["O", 0.5328, 0.2175, 0.6926], ["O", 0.7514, 0.7072, 0.7486], ["O", 0.6299, 0.718, 0.915], ["Ti", 0.8135, 0.1324, 0.7845], ["O", 0.35, 0.3625, 0.6875], ["Ti", 0.2961, 0.5802, 0.8754], ["O", 0.8266, 0.8235, 0.6908], ["Zn", 0.3158, 0.1422, 0.8875], ["Ti", 0.2286, 0.8723, 0.7299], ["O", 0.123, 0.8201, 0.6471], ["O", 0.3396, 0.1777, 0.6503], ["O", 0.0108, 0.7288, 0.8559], ["Ti", 0.1536, 0.1658, 0.94], ["O", 0.912, 0.3191, 0.7947], ["O", 0.3594, 0.661, 0.6493], ["O", 0.8691, 0.3528, 0.6944], ["Ti", 0.1462, 0.7179, 0.8346], ["O", 0.1126, 0.8974, 0.7595], ["O", 0.4422, 0.3886, 0.808], ["Zn", 0.5533, 0.1756, 0.7719], ["O", 0.1683, 0.8225, 0.9615], ["O", 0.9536, 0.6471, 0.6948], ["O", 0.1742, 0.358, 0.6474], ["Ti", 0.0419, 0.2266, 0.733], ["O", 0.4581, 0.2738, 0.8632], ["Ti", 0.6867, 0.1939, 0.7008], ["O", 0.6759, 0.8644, 0.9614], ["O", 0.884, 0.505, 0.7481], ["Zn", 0.6489, 0.4868, 0.9449], ["O", 0.7511, 0.2721, 0.908], ["Zn", 0.805, 0.6002, 0.7244], ["Zn", 0.0219, 0.8898, 0.8855], ["Ti", 0.1161, 0.4038, 0.8143], ["O", 0.1329, 0.4201, 0.8836], ["O", 0.0593, 0.2513, 0.8391], ["O", 0.4746, 0.0261, 0.962], ["O", 0.3801, 0.9027, 0.7029], ["Zn", 0.296, 0.9887, 0.9421], ["O", 0.3888, 0.2004, 0.7641], ["Ti", 0.5284, 0.7853, 0.9343], ["O", 0.2222, 0.8707, 0.8123], ["O", 0.9998, 0.0258, 0.9603], ["O", 0.1571, 0.9415, 0.6987], ["O", 0.4656, 0.9773, 0.6467], ["Ti", 0.8539, 0.7095, 0.8352], ["O", 0.5105, 0.6617, 0.6964], ["Ti", 0.2648, 0.0147, 0.7865], ["O", 0.8755, 0.1811, 0.6469], ["Zn", 0.5623, 0.8561, 0.7917], ["O", 0.1691, 0.1086, 0.7994], ["O", 0.6829, 0.3586, 0.7921], ["O", 0.6608, 0.3719, 0.6474], ["Zn", 0.3285, 0.5008, 0.9439], ["O", 0.6644, 0.8296, 0.6485], ["O", 0.5483, 0.6978, 0.8053], ["Ti", 0.0268, 0.0692, 0.8242], ["O", 0.8223, 0.6498, 0.9589], ["Ti", 0.6551, 0.6366, 0.8846], ["O", 0.5838, 0.9563, 0.9175], ["O", 0.8234, 0.6786, 0.6471], ["Ti", 0.3307, 0.3251, 0.769], ["O", 0.6503, 0.5195, 0.6949], ["O", 0.01, 0.5077, 0.9594], ["O", 0.8861, 0.6328, 0.8011], ["Ti", 0.4804, 0.5526, 0.8275], ["O", 0.6741, 0.0276, 0.691], ["O", 0.8284, 0.7814, 0.8734], ["Zn", 0.8351, 0.0227, 0.9418], ["O", 0.2432, 0.2651, 0.9039], ["O", 0.1751, 0.9919, 0.9105], ["Ti", 0.0284, 0.5197, 0.7211], ["Ti", 0.5144, 0.363, 0.6747], ["O", 0.6226, 0.0415, 0.7876], ["O", 0.0128, 0.1881, 0.6932], ["Ti", 0.6807, 0.6916, 0.6703], ["Zn", 0.8606, 0.353, 0.9427], ["O", 0.4882, 0.1504, 0.9088], ["Zn", 0.8396, 0.0108, 0.674], ["O", 0.9188, 0.8693, 0.8142], ["O", 0.7923, 0.1607, 0.9588], ["O", 0.1729, 0.325, 0.9589], ["Zn", 0.1756, 0.1838, 0.6698], ["O", 0.6616, 0.1666, 0.7386], ["O", 0.8554, 0.0528, 0.8122], ["O", 0.543, 0.8021, 0.7493], ["O", 0.4869, 0.4871, 0.9592], ["O", 0.6665, 0.4862, 0.9011], ["Ti", 0.5703, 0.6635, 0.7371], ["Ti", 0.0058, 0.3415, 0.6668], ["Zn", 0.364, 0.0313, 0.6731], ["O", 0.2009, 0.2331, 0.739], ["O", 0.6967, 0.3274, 0.8498], ["O", 0.0459, 0.3921, 0.7405], ["O", 0.6651, 0.5742, 0.8408], ["Zn", 0.92, 0.8004, 0.7735], ["Ti", 0.5388, 0.2982, 0.8263], ["O", 0.8914, 0.0946, 0.7527], ["Zn", 0.5247, 0.9529, 0.7336], ["O", 0.3895, 0.6896, 0.9632]]}, "structure_after_r2scan": {"lattice_angstrom": [[9.567, 5.524, 0.0], [-9.567, 5.524, 0.0], [0.0, 0.0, 46.089]], "sites_fractional": [["Ga", 0.003, 0.4997, 0.606], ["Ga", 0.1652, 0.8324, 0.6083], ["Ga", 0.002, 0.9987, 0.6109], ["Ga", 0.1704, 0.3365, 0.6068], ["Ga", 0.3386, 0.6679, 0.6097], ["Ga", 0.3352, 0.1665, 0.61], ["Ga", 0.5027, 0.5013, 0.6083], ["Ga", 0.6668, 0.8333, 0.6082], ["Ga", 0.4983, 0.9997, 0.6087], ["Ga", 0.667, 0.3365, 0.6087], ["Ga", 0.8341, 0.6688, 0.607], ["Ga", 0.8372, 0.1681, 0.6079], ["N", 0.1718, 0.6682, 0.5953], ["N", 0.3313, 0.0003, 0.5948], ["N", 0.1675, 0.1661, 0.5959], ["N", 0.3371, 0.5024, 0.5943], ["N", 0.5018, 0.8344, 0.5947], ["N", 0.4991, 0.3328, 0.5948], ["N", 0.6671, 0.6676, 0.5941], ["N", 0.836, 0.9995, 0.5955], ["N", 0.6689, 0.1689, 0.5958], ["N", 0.8356, 0.502, 0.5943], ["N", 0.0003, 0.8352, 0.5942], ["N", 0.0029, 0.3332, 0.5931], ["Ga", 0.1683, 0.6676, 0.5526], ["Ga", 0.333, 0.0004, 0.5527], ["Ga", 0.1667, 0.1659, 0.5531], ["Ga", 0.3342, 0.5009, 0.5523], ["Ga", 0.5001, 0.8334, 0.5526], ["Ga", 0.4994, 0.333, 0.5526], ["Ga", 0.6664, 0.6668, 0.5521], ["Ga", 0.8342, 0.9996, 0.5529], ["Ga", 0.6668, 0.167, 0.5529], ["Ga", 0.8331, 0.5002, 0.5521], ["Ga", 0.0001, 0.8342, 0.5523], ["Ga", 0.0003, 0.333, 0.5515], ["N", 0.0, 0.5, 0.5385], ["N", 0.1667, 0.8333, 0.5385], ["N", 0.0, 0.0, 0.5385], ["N", 0.1667, 0.3333, 0.5385], ["N", 0.3333, 0.6667, 0.5385], ["N", 0.3333, 0.1667, 0.5385], ["N", 0.5, 0.5, 0.5385], ["N", 0.6667, 0.8333, 0.5385], ["N", 0.5, 0.0, 0.5385], ["N", 0.6667, 0.3333, 0.5385], ["N", 0.8333, 0.6667, 0.5385], ["N", 0.8333, 0.1667, 0.5385], ["Ga", 0.0, 0.5, 0.4961], ["Ga", 0.1667, 0.8333, 0.4961], ["Ga", 0.0, 0.0, 0.4961], ["Ga", 0.1667, 0.3333, 0.4961], ["Ga", 0.3333, 0.6667, 0.4961], ["Ga", 0.3333, 0.1667, 0.4961], ["Ga", 0.5, 0.5, 0.4961], ["Ga", 0.6667, 0.8333, 0.4961], ["Ga", 0.5, 0.0, 0.4961], ["Ga", 0.6667, 0.3333, 0.4961], ["Ga", 0.8333, 0.6667, 0.4961], ["Ga", 0.8333, 0.1667, 0.4961], ["N", 0.1667, 0.6667, 0.4822], ["N", 0.3333, 1.0, 0.4822], ["N", 0.1667, 0.1667, 0.4822], ["N", 0.3333, 0.5, 0.4822], ["N", 0.5, 0.8333, 0.4822], ["N", 0.5, 0.3333, 0.4822], ["N", 0.6667, 0.6667, 0.4822], ["N", 0.8333, 1.0, 0.4822], ["N", 0.6667, 0.1667, 0.4822], ["N", 0.8333, 0.5, 0.4822], ["N", 0.0, 0.8333, 0.4822], ["N", 1.0, 0.3333, 0.4822], ["Ga", 0.1667, 0.6667, 0.4397], ["Ga", 0.3333, 1.0, 0.4397], ["Ga", 0.1667, 0.1667, 0.4397], ["Ga", 0.3333, 0.5, 0.4397], ["Ga", 0.5, 0.8333, 0.4397], ["Ga", 0.5, 0.3333, 0.4397], ["Ga", 0.6667, 0.6667, 0.4397], ["Ga", 0.8333, 1.0, 0.4397], ["Ga", 0.6667, 0.1667, 0.4397], ["Ga", 0.8333, 0.5, 0.4397], ["Ga", 0.0, 0.8333, 0.4397], ["Ga", 1.0, 0.3333, 0.4397], ["N", 0.0, 0.5, 0.4258], ["N", 0.1667, 0.8333, 0.4258], ["N", 0.0, 0.0, 0.4258], ["N", 0.1667, 0.3333, 0.4258], ["N", 0.3333, 0.6667, 0.4258], ["N", 0.3333, 0.1667, 0.4258], ["N", 0.5, 0.5, 0.4258], ["N", 0.6667, 0.8333, 0.4258], ["N", 0.5, 0.0, 0.4258], ["N", 0.6667, 0.3333, 0.4258], ["N", 0.8333, 0.6667, 0.4258], ["N", 0.8333, 0.1667, 0.4258], ["Ga", 0.0, 0.5, 0.3834], ["Ga", 0.1667, 0.8333, 0.3834], ["Ga", 0.0, 0.0, 0.3834], ["Ga", 0.1667, 0.3333, 0.3834], ["Ga", 0.3333, 0.6667, 0.3834], ["Ga", 0.3333, 0.1667, 0.3834], ["Ga", 0.5, 0.5, 0.3834], ["Ga", 0.6667, 0.8333, 0.3834], ["Ga", 0.5, 0.0, 0.3834], ["Ga", 0.6667, 0.3333, 0.3834], ["Ga", 0.8333, 0.6667, 0.3834], ["Ga", 0.8333, 0.1667, 0.3834], ["N", 0.1667, 0.6667, 0.3695], ["N", 0.3333, 1.0, 0.3695], ["N", 0.1667, 0.1667, 0.3695], ["N", 0.3333, 0.5, 0.3695], ["N", 0.5, 0.8333, 0.3695], ["N", 0.5, 0.3333, 0.3695], ["N", 0.6667, 0.6667, 0.3695], ["N", 0.8333, 1.0, 0.3695], ["N", 0.6667, 0.1667, 0.3695], ["N", 0.8333, 0.5, 0.3695], ["N", 0.0, 0.8333, 0.3695], ["N", 1.0, 0.3333, 0.3695], ["H", 0.3333, 1.0, 0.3473], ["H", 0.1667, 0.1667, 0.3473], ["H", 0.3333, 0.5, 0.3473], ["H", 0.5, 0.8333, 0.3473], ["H", 0.6667, 0.6667, 0.3473], ["H", 0.6667, 0.1667, 0.3473], ["H", 0.8333, 0.5, 0.3473], ["H", 0.0, 0.8333, 0.3473], ["H", 1.0, 0.3333, 0.3473], ["Ga", 0.001, 0.4995, 0.0001], ["Ga", 0.1667, 0.8324, 0.0014], ["Ga", 0.9991, 0.9999, 0.0008], ["Ga", 0.1643, 0.3309, 0.0003], ["Ga", 0.3381, 0.6713, 0.0009], ["Ga", 0.3305, 0.167, 0.0005], ["Ga", 0.4962, 0.4981, 0.9992], ["Ga", 0.6653, 0.8343, 0.0009], ["Ga", 0.4961, 0.0017, 0.0014], ["Ga", 0.6654, 0.3307, 0.9992], ["Ga", 0.8285, 0.6643, 0.9994], ["Ga", 0.8252, 0.1627, 0.9995], ["N", 0.168, 0.6651, 0.0143], ["N", 0.3296, 0.001, 0.0148], ["N", 0.1649, 0.1666, 0.0147], ["N", 0.3301, 0.4985, 0.0138], ["N", 0.5016, 0.8387, 0.015], ["N", 0.499, 0.3321, 0.0134], ["N", 0.6632, 0.6656, 0.0136], ["N", 0.8331, 0.0013, 0.0141], ["N", 0.6639, 0.1662, 0.0146], ["N", 0.8327, 0.4988, 0.0138], ["N", 0.9967, 0.8316, 0.0135], ["N", 0.9961, 0.3293, 0.0128], ["Ga", 0.1669, 0.6661, 0.0564], ["Ga", 0.333, 0.0004, 0.0567], ["Ga", 0.1667, 0.1668, 0.0566], ["Ga", 0.3331, 0.4996, 0.0561], ["Ga", 0.5004, 0.8344, 0.0568], ["Ga", 0.5002, 0.3332, 0.0558], ["Ga", 0.6663, 0.6663, 0.056], ["Ga", 0.8334, 0.0006, 0.0563], ["Ga", 0.6665, 0.167, 0.0565], ["Ga", 0.833, 0.4998, 0.0559], ["Ga", 0.9991, 0.8329, 0.0561], ["Ga", 0.9994, 0.3327, 0.0558], ["N", 0.0, 0.5, 0.0702], ["N", 0.1667, 0.8333, 0.0702], ["N", 0.0, 0.0, 0.0702], ["N", 0.1667, 0.3333, 0.0702], ["N", 0.3333, 0.6667, 0.0702], ["N", 0.3333, 0.1667, 0.0702], ["N", 0.5, 0.5, 0.0702], ["N", 0.6667, 0.8333, 0.0702], ["N", 0.5, 0.0, 0.0702], ["N", 0.6667, 0.3333, 0.0702], ["N", 0.8333, 0.6667, 0.0702], ["N", 0.8333, 0.1667, 0.0702], ["Ga", 0.0, 0.5, 0.1127], ["Ga", 0.1667, 0.8333, 0.1127], ["Ga", 0.0, 0.0, 0.1127], ["Ga", 0.1667, 0.3333, 0.1127], ["Ga", 0.3333, 0.6667, 0.1127], ["Ga", 0.3333, 0.1667, 0.1127], ["Ga", 0.5, 0.5, 0.1127], ["Ga", 0.6667, 0.8333, 0.1127], ["Ga", 0.5, 0.0, 0.1127], ["Ga", 0.6667, 0.3333, 0.1127], ["Ga", 0.8333, 0.6667, 0.1127], ["Ga", 0.8333, 0.1667, 0.1127], ["N", 0.1667, 0.6667, 0.1266], ["N", 0.3333, 1.0, 0.1266], ["N", 0.1667, 0.1667, 0.1266], ["N", 0.3333, 0.5, 0.1266], ["N", 0.5, 0.8333, 0.1266], ["N", 0.5, 0.3333, 0.1266], ["N", 0.6667, 0.6667, 0.1266], ["N", 0.8333, 1.0, 0.1266], ["N", 0.6667, 0.1667, 0.1266], ["N", 0.8333, 0.5, 0.1266], ["N", 0.0, 0.8333, 0.1266], ["N", 1.0, 0.3333, 0.1266], ["Ga", 0.1667, 0.6667, 0.1691], ["Ga", 0.3333, 1.0, 0.1691], ["Ga", 0.1667, 0.1667, 0.1691], ["Ga", 0.3333, 0.5, 0.1691], ["Ga", 0.5, 0.8333, 0.1691], ["Ga", 0.5, 0.3333, 0.1691], ["Ga", 0.6667, 0.6667, 0.1691], ["Ga", 0.8333, 1.0, 0.1691], ["Ga", 0.6667, 0.1667, 0.1691], ["Ga", 0.8333, 0.5, 0.1691], ["Ga", 0.0, 0.8333, 0.1691], ["Ga", 1.0, 0.3333, 0.1691], ["N", 0.0, 0.5, 0.1829], ["N", 0.1667, 0.8333, 0.1829], ["N", 0.0, 0.0, 0.1829], ["N", 0.1667, 0.3333, 0.1829], ["N", 0.3333, 0.6667, 0.1829], ["N", 0.3333, 0.1667, 0.1829], ["N", 0.5, 0.5, 0.1829], ["N", 0.6667, 0.8333, 0.1829], ["N", 0.5, 0.0, 0.1829], ["N", 0.6667, 0.3333, 0.1829], ["N", 0.8333, 0.6667, 0.1829], ["N", 0.8333, 0.1667, 0.1829], ["Ga", 0.0, 0.5, 0.2254], ["Ga", 0.1667, 0.8333, 0.2254], ["Ga", 0.0, 0.0, 0.2254], ["Ga", 0.1667, 0.3333, 0.2254], ["Ga", 0.3333, 0.6667, 0.2254], ["Ga", 0.3333, 0.1667, 0.2254], ["Ga", 0.5, 0.5, 0.2254], ["Ga", 0.6667, 0.8333, 0.2254], ["Ga", 0.5, 0.0, 0.2254], ["Ga", 0.6667, 0.3333, 0.2254], ["Ga", 0.8333, 0.6667, 0.2254], ["Ga", 0.8333, 0.1667, 0.2254], ["N", 0.1667, 0.6667, 0.2393], ["N", 0.3333, 1.0, 0.2393], ["N", 0.1667, 0.1667, 0.2393], ["N", 0.3333, 0.5, 0.2393], ["N", 0.5, 0.8333, 0.2393], ["N", 0.5, 0.3333, 0.2393], ["N", 0.6667, 0.6667, 0.2393], ["N", 0.8333, 1.0, 0.2393], ["N", 0.6667, 0.1667, 0.2393], ["N", 0.8333, 0.5, 0.2393], ["N", 0.0, 0.8333, 0.2393], ["N", 1.0, 0.3333, 0.2393], ["H", 0.3333, 1.0, 0.2614], ["H", 0.1667, 0.1667, 0.2614], ["H", 0.3333, 0.5, 0.2614], ["H", 0.5, 0.8333, 0.2614], ["H", 0.6667, 0.6667, 0.2614], ["H", 0.6667, 0.1667, 0.2614], ["H", 0.8333, 0.5, 0.2614], ["H", 0.0, 0.8333, 0.2614], ["H", 1.0, 0.3333, 0.2614], ["Zn", 0.8464, 0.5058, 0.6644], ["O", 0.1717, 0.6791, 0.734], ["O", 0.4596, 0.489, 0.751], ["O", 0.1687, 0.4861, 0.6915], ["Zn", 0.5, 0.8504, 0.6705], ["O", 0.2951, 0.503, 0.8336], ["O", 0.2684, 0.7078, 0.8612], ["O", 0.1988, 0.3546, 0.7853], ["O", 0.4849, 0.5845, 0.8684], ["O", 0.2926, 0.1481, 0.9605], ["Zn", 0.0002, 0.6707, 0.9503], ["Ti", 0.0175, 0.8252, 0.6745], ["O", 0.3734, 0.9497, 0.7583], ["O", 0.9778, 0.1253, 0.9109], ["Ti", 0.635, 0.3053, 0.8857], ["O", 0.3669, 0.6271, 0.9116], ["Ti", 0.878, 0.4569, 0.7878], ["O", 0.9885, 0.4702, 0.6456], ["Ti", 0.3388, 0.5162, 0.6753], ["O", 0.6714, 0.3235, 0.9591], ["O", 0.0126, 0.9941, 0.6519], ["O", 0.5151, 0.5141, 0.6486], ["O", 0.0886, 0.0534, 0.8618], ["Ti", 0.0917, 0.2249, 0.8818], ["O", 0.4504, 0.1181, 0.8122], ["Ti", 0.6075, 0.1129, 0.9326], ["O", 0.0803, 0.5464, 0.8123], ["O", 0.5375, 0.2141, 0.6927], ["O", 0.7589, 0.6971, 0.7493], ["O", 0.6356, 0.7117, 0.9151], ["Ti", 0.8225, 0.1232, 0.7849], ["O", 0.3546, 0.3595, 0.6878], ["Ti", 0.2996, 0.5705, 0.8752], ["O", 0.8301, 0.8169, 0.6914], ["Zn", 0.317, 0.1345, 0.8869], ["Ti", 0.2359, 0.864, 0.73], ["O", 0.1296, 0.8193, 0.6474], ["O", 0.3422, 0.174, 0.6508], ["O", 0.0164, 0.7181, 0.8566], ["Ti", 0.1569, 0.1621, 0.9401], ["O", 0.921, 0.3096, 0.7953], ["O", 0.3638, 0.6597, 0.6495], ["O", 0.8749, 0.3477, 0.6948], ["Ti", 0.1497, 0.7078, 0.8343], ["O", 0.1204, 0.8876, 0.7599], ["O", 0.4507, 0.3798, 0.8079], ["Zn", 0.5623, 0.168, 0.7718], ["O", 0.1694, 0.8203, 0.9619], ["O", 0.9602, 0.6434, 0.6948], ["O", 0.1783, 0.3549, 0.6473], ["Ti", 0.05, 0.2213, 0.7326], ["O", 0.4628, 0.2658, 0.863], ["Ti", 0.6918, 0.1878, 0.6999], ["O", 0.678, 0.8597, 0.9614], ["O", 0.8928, 0.498, 0.7482], ["Zn", 0.6513, 0.4835, 0.9449], ["O", 0.7522, 0.2643, 0.9085], ["Zn", 0.8117, 0.591, 0.7244], ["Zn", 0.0286, 0.8801, 0.8854], ["Ti", 0.1237, 0.3945, 0.814], ["O", 0.1368, 0.4114, 0.8835], ["O", 0.0662, 0.2414, 0.8389], ["O", 0.4775, 0.0212, 0.9619], ["O", 0.3866, 0.8972, 0.703], ["Zn", 0.2998, 0.9846, 0.942], ["O", 0.3973, 0.1915, 0.7643], ["Ti", 0.5322, 0.7784, 0.9341], ["O", 0.2282, 0.8641, 0.8131], ["O", 0.0018, 0.0247, 0.9607], ["O", 0.162, 0.9344, 0.6992], ["O", 0.4742, 0.9809, 0.6473], ["Ti", 0.8597, 0.7, 0.8357], ["O", 0.5148, 0.6555, 0.6964], ["Ti", 0.2728, 0.0054, 0.7865], ["O", 0.878, 0.1793, 0.6472], ["Zn", 0.5681, 0.8475, 0.7911], ["O", 0.1784, 0.0989, 0.8], ["O", 0.6933, 0.3497, 0.7925], ["O", 0.6653, 0.3695, 0.6478], ["Zn", 0.3313, 0.496, 0.9436], ["O", 0.6682, 0.8264, 0.6488], ["O", 0.5526, 0.6919, 0.8068], ["Ti", 0.0347, 0.0592, 0.8243], ["O", 0.8244, 0.6477, 0.9593], ["Ti", 0.6598, 0.6287, 0.8847], ["O", 0.5884, 0.9497, 0.9174], ["O", 0.8275, 0.6743, 0.6474], ["Ti", 0.3405, 0.318, 0.7686], ["O", 0.6545, 0.5166, 0.6955], ["O", 0.0094, 0.505, 0.9596], ["O", 0.8962, 0.6229, 0.8022], ["Ti", 0.4856, 0.5428, 0.8279], ["O", 0.6808, 0.0207, 0.6913], ["O", 0.835, 0.7726, 0.8736], ["Zn", 0.837, 0.018, 0.9414], ["O", 0.2455, 0.258, 0.904], ["O", 0.1792, 0.9858, 0.9108], ["Ti", 0.0382, 0.5124, 0.7211], ["Ti", 0.5191, 0.358, 0.675], ["O", 0.6324, 0.0347, 0.7873], ["O", 0.0193, 0.185, 0.6929], ["Ti", 0.6855, 0.6877, 0.6704], ["Zn", 0.8597, 0.3491, 0.9431], ["O", 0.4899, 0.1431, 0.9087], ["Zn", 0.845, 0.0066, 0.6738], ["O", 0.9287, 0.86, 0.8146], ["O", 0.7928, 0.1554, 0.959], ["O", 0.1764, 0.3214, 0.9591], ["Zn", 0.1794, 0.1803, 0.6698], ["O", 0.6651, 0.1589, 0.7375], ["O", 0.8616, 0.0418, 0.8128], ["O", 0.5535, 0.7949, 0.7492], ["O", 0.49, 0.4852, 0.9596], ["O", 0.6692, 0.4785, 0.9015], ["Ti", 0.5807, 0.6567, 0.7365], ["Ti", 0.0114, 0.3392, 0.6664], ["Zn", 0.3645, 0.0254, 0.6734], ["O", 0.208, 0.2252, 0.7392], ["O", 0.7021, 0.319, 0.8503], ["O", 0.0545, 0.3861, 0.7413], ["O", 0.6709, 0.5661, 0.8414], ["Zn", 0.9284, 0.7889, 0.7739], ["Ti", 0.5459, 0.2884, 0.8261], ["O", 0.9021, 0.0898, 0.7529], ["Zn", 0.5335, 0.9445, 0.7329], ["O", 0.3917, 0.6852, 0.963]]}, "definitions": "The barrier for holes is the channel's valence edge less the insulator's, and that for electrons is the insulator's conduction edge less the channel's. By our own rule, the glass's valence edge passes over one filled level for every 20 anions, which in oxides usually puts it 0.2 to 0.7 eV under the highest, and with nitrogen can put it further. Its conduction edge passes over up to as many empty levels that are spread over fewer than ten atoms.", "notes_on_the_results": {"known_limit": "Against 12 measured cases on GaN and SiC, ten of this method's conduction edges were within about 0.8 eV, as often high as low. MgO's was about 3 eV too low, and that of an oxide of Al and Ti 1.5 eV too high. So a change in the barrier for electrons between insulators was no better than predicting none. "}, "run_times": ["r²SCAN and HSE06 on the channel's crystal (4 atoms): 11 s on 16 vCPUs (Intel Xeon).", "melt, quench and vibrations of the glass with PET-MAD, 6 runs (117 atoms): 964 to 1,126 s each on 4 vCPUs (Intel Xeon).", "r²SCAN relaxation of the glass in the DFT code, 6 runs (117 atoms): 205 to 996 s each on 16 vCPUs (AMD EPYC, Intel Xeon).", "levels of the glass in the DFT code, once with HSE06 and twice with dielectric-dependent PBE0, 6 runs (117 atoms): 366 to 647 s each on 16 vCPUs (AMD EPYC, Intel Xeon).", "melt and quench of the insulator on the channel with PET-MAD, 10 runs (294 atoms): 1,125 to 1,702 s each on 16 vCPUs (AMD EPYC).", "r²SCAN relaxation of the stack in the DFT code, 10 runs (384 atoms): 372 to 814 s each on 16 vCPUs (AMD EPYC, Intel Xeon)."]}